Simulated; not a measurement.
{"formula": "Ga3Al2P3S3", "space_group": "Pmm2", "property": "surface energy and band edges", "of": {"face": "(0 1 1)", "terminations": ["half a plane of P, with S at 0.13 Å beneath it as cut", "half a plane of P, with Ga at 1.25 Å beneath it as cut"]}, "method": {"name": "r²SCAN on a slab", "program": "dft"}, "notes": ["The cut leaves half of one plane on each side, and a face that ends in a whole plane can have very different values.", "The cut breaks 4.2 Ga–P (2.34 to 2.35 Å), 2.1 Al–P (2.39 Å) and 2.1 Ga–S (2.32 Å) bonds per nm², for the two new faces together.", "The slab's two sides differ, so its energy and stress are their means, and any pair of numbers is in the order of the terminations.", "The slab is bare and stoichiometric. A learned potential (PET-OMat) chose its cut.", "The remaining notes are on the crystal's structure and ground state.", "The gap in r²SCAN is typically 20 to 30% too narrow, by our tests."], "caution": "Some of these results are doubtful; see the notes after them.", "values": {"mean_surface_energy_J_per_m2": null, "ionisation_energy_eV": null, "electron_affinity_eV": null}, "structure": {"cell": {"a": 3.784, "b": 11.364, "c": 5.423}, "sites": [["Ga", "1a", 0, 0, 0], ["Ga", "2h", 0.5, 0.1678, 0.492], ["Al", "2g", 0, 0.344, 0.9824], ["P", "1c", 0.5, 0, 0.7445], ["P", "2g", 0, 0.1737, 0.2393], ["S", "1b", 0, 0.5, 0.2175], ["S", "2h", 0.5, 0.3362, 0.7348]], "relaxed_in": "r²SCAN", "starting_structure": "a calculated one, made by putting other elements into a structure from the Materials Project or the Crystallography Open Database and relaxing it with the learned potential PET-OMat", "slab": {"atoms": 110, "thickness_A": 24.5, "surface_cell": {"a": 7.57, "b": 12.59, "gamma": 90.0}}}, "ground_state": {"method": "r²SCAN", "program": "dft", "energy_above_hull_meV_per_atom": 37, "magnetic_order": "none"}, "notes_on_the_results": {"notes": ["As cut, the slab has an electric field inside, from a polar cut or from charge that passes between its sides, and it wasn't relaxed. Another termination of this face needn't have one. Such a field tilts a slab's levels, and makes its energy depend on its thickness. So its figures are unreliable, and none is given as a value."], "on_the_method": {"known_error": "None applies, since it gives no value."}}, "run_times": {"this_property": ["The learned potential PET-OMat, first guess at the structure, which DFT may not use (11 atoms): 11 s on 4 vCPUs (Intel Xeon).", "The learned potential PET-OMat, screening and relaxations of candidate slabs, 5 runs (at most 128 atoms): from 35 s (1 face) to 6.0 min (13 faces) on 16 vCPUs, summing to 11 min.", "r²SCAN single point, 9 runs: from 6 s (11 atoms, 12 k-points, cell with vacuum) to 20 s (22 atoms, 24 k-points, cell with vacuum) on 4 vCPUs (AMD EPYC), summing to 1.8 min.", "r²SCAN single point, 19 runs: from 17 s (66 atoms, 6 k-points, cell with vacuum) to 5.6 min (99 atoms, 30 k-points, cell with vacuum) on 16 vCPUs, summing to 30 min.", "r²SCAN relaxation in a fixed cell (11 atoms, 15 k-points, cell with vacuum, 5 steps): 10 s on 4 vCPUs (AMD EPYC).", "r²SCAN relaxation in a fixed cell (22 atoms, 15 k-points, cell with vacuum, 5 steps): 12 s on 16 vCPUs (Intel Xeon).", "r²SCAN single point with band energies (22 atoms, 24 k-points, bands at 33 k-points, cell with vacuum): 15 s on 16 vCPUs (AMD EPYC).", "r²SCAN single point with band energies, 2 runs (11 atoms, bands at 1 k-point): 7 s (36 k-points) and 7 s (32 k-points) on 4 vCPUs (AMD EPYC).", "HSE06 single point with band energies (11 atoms, 36 k-points, bands at 4 k-points): 9 s on 16 vCPUs (AMD EPYC).", "HSE06 single point (11 atoms, 12 k-points, cell with vacuum): 12 s on 16 vCPUs (AMD EPYC).", "Together these used 11 vCPU-hours.", "These runs were for 9 cuts of its faces together."]}}